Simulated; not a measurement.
{"formula": "Cu2ZnSnS4", "space_group": "I-4", "property": "the band gap in LAK, TASK, mTASK or HLE17, semilocal stand-ins for a hybrid", "method": {"name": "a meta-GGA made for gaps, starting from the crystal as relaxed in r²SCAN", "program": "VASP 6.6.1", "settings": {"functional": "HLE17"}, "run_in": "HLE17", "in_general": "Each meta-GGA is self-consistent on the ground state's structure and magnetic order, without spin–orbit coupling. In our tests against measured gaps, mean errors for s–p semiconductors and wide-gap insulators were: TASK +0.1 and −0.5 eV, mTASK +0.4 and +0.5, LAK −0.2 and −2.4, HLE17 −0.3 and −1.7, and r²SCAN −0.6 and −2.5. All were low for oxides with empty d shells, and TASK averaged −0.7 in oxides and fluorides. VASP gives the levels, and our own scripts find the band edges. Any check in GPAW calls Libxc through a wrapper of our own for LAK and HLE17, and makes some of its PAW files afresh.", "caveats": ["HLE17's authors scaled its exchange and correlation empirically, partly to match semiconductors' measured band gaps, and this crystal may have been among those used."]}, "values": {"band_gap_in_HLE17_in_eV": 0.65, "excess_of_the_least_direct_gap_over_the_band_gap_in_HLE17_in_eV": 0}, "structure": {"cell": {"a": 5.414, "c": 10.823}, "sites": [["Cu", "2a", 0, 0, 0], ["Cu", "2c", 0, 0.5, 0.25], ["Zn", "2b", 0, 0, 0.5], ["Sn", "2d", 0, 0.5, 0.75], ["S", "8g", 0.2422, 0.2642, 0.3791]], "relaxed_in": "r²SCAN", "starting_structure": "a measured one from the Crystallography Open Database"}, "notes_on_the_results": {"notes": ["Band gap in HLE17, by VASP, on the structure that r²SCAN gave: 0.65 eV, direct, at Γ.", "Band gap in r²SCAN itself, by our DFT code in the ground state: 0.48 eV, direct, at Γ."]}, "run_times": {"this_calculation": ["VASP, HLE17 ground state and band-edge search (8 atoms, 128 k-points): 3.1 min on 16 vCPUs (Intel Xeon)."]}}